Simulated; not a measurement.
{"formula": "CeOBr2", "space_group": "P6_3/mmc", "property": "relaxed structure and formation energy", "method": {"name": "r²SCAN+rVV10", "program": "dft", "known_error": "On layered crystals in our tests, it missed measured formation enthalpies by 0.08 eV per atom and volumes by 1.9% on average. Its competing phases and elements may have used any of our builds. Put on one zero, their energies agreed within 0.13 meV per atom in nine of ten, but about one magnetic run in fifty ended in another state."}, "notes": ["A learned potential took the relaxation's first steps, and DFT finished it. No distortion of lower symmetry was looked for, except any that an order of spins or orbitals brings, so the crystal may be unstable against one.", "The hull is built from a list of measured and predicted phases of these elements, in the same method. Most of those were relaxed by a learned potential and then loosely by DFT, which in a few left the potential's cell as it was.", "The formation energy is relative to fcc Ce, O₂ molecules and solid Br₂."], "caution": "Some of these results are doubtful; see the notes after them.", "values": {"formation_energy_eV_per_atom": -2.527, "energy_above_hull_meV_per_atom": 5, "cohesive_energy_eV_per_atom": 5.07, "band_gap_eV": 1.06, "gap_is_direct": false, "least_direct_gap_eV": 1.15, "density_g_per_cm3": 5.59, "volume_Å3_per_atom": 23.48, "magnetic_order": "none", "dimensions_of_bonding": 2, "is_polar": false, "nearest_neighbours_Å": {"Ce–O": 2.23, "Ce–Br": 3.06}, "neighbours": {"Ce": "3 O at 2.23 Å and 6 Br at 3.06 Å", "O": "3 Ce at 2.23 Å", "Br": "3 Ce at 3.06 Å"}, "shortest_distances_of_other_pairs_Å": {"Ce–Ce": 3.87}, "lowest_mixture_of_other_formulas": [{"formula": "CeBr4", "space_group": "I4_1/a", "share_of_atoms": 0.625, "formation_energy_eV_per_atom": -1.754, "structure_is_by_analogy": true}, {"formula": "CeO2", "space_group": "Fm-3m", "share_of_atoms": 0.375, "formation_energy_eV_per_atom": -3.771, "structure_is_from": "the Materials Project"}], "energy_above_that_mixture_meV_per_atom": -17}, "structure": {"cell": {"a": 3.865, "c": 14.518}, "sites": [["Ce", "2b", 0, 0, 0.25], ["O", "2c", "1/3", "2/3", 0.25], ["Br", "4f", "1/3", "2/3", 0.6056]], "relaxed_in": "r²SCAN+rVV10", "before_relaxation": {"source": "a calculated one, made by putting other elements into a structure from the Materials Project or the Crystallography Open Database and relaxing it with the learned potential PET-OMat", "space_group": "P6_3/mmc", "cell": {"a": 3.913, "c": 15.282}, "sites": [["Ce", "2b", 0, 0, 0.25], ["O", "2c", "1/3", "2/3", 0.25], ["Br", "4f", "1/3", "2/3", 0.6124]]}}, "notes_on_the_results": {"notes": ["Through its 3 O and 6 Br, Ce shares faces with 6 Ce.", "The strongest bonds, judged by their lengths, form layers, and the shortest contact between those is Br–Br at 3.79 Å.", "The crystal lies 5 meV per atom above another structure of this formula, one built by analogy with a form of CeBr₂Cl, in space group P2_1/m. That structure has a formation energy of −2.532 eV per atom and 24.7 Å³ per atom, and is listed with 8 atoms in its primitive cell. On its own mesh of k-points, that structure's gap is 1.3 eV in r²SCAN+rVV10.", "No moments survive from a start with parallel spins.", "The band gap is indirect, from Γ to M. The least direct gap lies at a point near k = (0.06, 0, 0). Here k is in the reciprocal axes of the conventional cell.", "At its size, the gap in r²SCAN+rVV10 is typically 20 to 40% too narrow, by our tests, and can be under half the real one."]}, "run_times": {"relaxation_and_ground_state": ["r²SCAN+rVV10 single point (8 atoms, 72 k-points, spin-polarised): 11 s on 4 vCPUs (Intel Xeon 6975P-C).", "r²SCAN+rVV10 relaxation, 2 runs (8 atoms): 11 s (300 k-points, 2 steps) and 13 s (72 k-points, 6 steps) on 4 vCPUs (Intel Xeon).", "r²SCAN+rVV10 single point with band energies, 2 runs (8 atoms, 72 k-points): 11 s (bands at 56 k-points) and 15 s (bands at 23 k-points) on 4 vCPUs (Intel Xeon).", "Together these used 4.1 vCPU-minutes."]}}